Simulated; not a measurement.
{"formula": "V3SBr4Cl3", "space_group": "Cm", "property": "electric field gradients and quadrupole couplings", "method": {"name": "r²SCAN+U+rVV10 (U = 1 eV on V)", "program": "dft", "known_error": "In our tests on 74 crystals, none a known magnet or with a U, 83 quadrupole couplings lay typically 10% from the measured ones, but small ones can be far off, and in four salts with nearly degenerate d orbitals Fe's Mössbauer splittings were mostly 1.6 to 3 times too large."}, "notes": ["The gradients are for atoms at rest. Vzz is the tensor's principal value of largest size. A coupling is the size of eQVzz/h, for the isotope's tabulated quadrupole moment Q (Stone, IAEA, INDC(NDS)-0833, 2021). A site's number counts its element's sites in the structure's order.", "The gradients are those of the magnetic state, whose order, uneven filling of the orbitals or slight distortion can give a site a gradient or an asymmetry that the structure's symmetry forbids. Where it makes a site's atoms differ, the largest is given. An NQR line leaves out the hyperfine field of that order, which would split it.", "The remaining notes are on the crystal's structure and ground state.", "In our tests on five chlorides and bromides, the gap in r²SCAN with a U was up to 1.5 eV too narrow.", "r²SCAN+U+rVV10 can choose the wrong magnetic order, or give one to a crystal that really has none.", "With a U, an order of the d orbitals can distort a crystal far more than it really does."], "caution": "The crystal's structure or ground state is in some doubt; see the notes after the results.", "structure": {"cell": {"a": 12.532, "b": 7.119, "c": 5.939, "beta": 90.53}, "sites": [["V", "2a", 0, 0, 0], ["V", "4b", 0.2366, 0.232, 0.9937], ["S", "2a", 0.1586, 0, 0.7663], ["Br", "2a", 0.6571, 0, 0.7635], ["Br", "2a", 0.8243, 0, 0.2477], ["Br", "4b", 0.4086, 0.2507, 0.766], ["Cl", "2a", 0.3149, 0, 0.2341], ["Cl", "4b", 0.0792, 0.2359, 0.2282]], "relaxed_in": "r²SCAN+U+rVV10 (U = 1 eV on V)", "starting_structure": "a calculated one, made by putting other elements into a structure from the Materials Project or the Crystallography Open Database and relaxing it with the learned potential PET-OMat"}, "values": {"sites": {"V1": {"Vzz_1e21_V_per_m2": -8.72, "asymmetry": 0.01, "isotope": "51V", "quadrupole_coupling_size_MHz": 11.0, "highest_NQR_line_MHz": 2.35}, "V2": {"Vzz_1e21_V_per_m2": 6.46, "asymmetry": 0.58, "isotope": "51V", "quadrupole_coupling_size_MHz": 8.12, "highest_NQR_line_MHz": 1.68}, "S": {"Vzz_1e21_V_per_m2": 0.91, "asymmetry": 0.12, "isotope": "33S", "quadrupole_coupling_size_MHz": 1.52, "highest_NQR_line_MHz": 0.762}, "Br1": {"Vzz_1e21_V_per_m2": -24.6, "asymmetry": 0.35, "isotope": "79Br", "quadrupole_coupling_size_MHz": 183, "highest_NQR_line_MHz": 93.5}, "Br2": {"Vzz_1e21_V_per_m2": -2.73, "asymmetry": 0.35, "isotope": "79Br", "quadrupole_coupling_size_MHz": 20.3, "highest_NQR_line_MHz": 10.4}, "Br3": {"Vzz_1e21_V_per_m2": -21.0, "asymmetry": 0.51, "isotope": "79Br", "quadrupole_coupling_size_MHz": 157, "highest_NQR_line_MHz": 81.8}, "Cl1": {"Vzz_1e21_V_per_m2": -11.2, "asymmetry": 0.06, "Vzz_axis": "at 86° to its shortest bond (to V)", "isotope": "35Cl", "quadrupole_coupling_size_MHz": 22.1, "highest_NQR_line_MHz": 11.0}, "Cl2": {"Vzz_1e21_V_per_m2": -9.48, "asymmetry": 0.22, "Vzz_axis": "at 87° to its shortest bond (to V)", "isotope": "35Cl", "quadrupole_coupling_size_MHz": 18.7, "highest_NQR_line_MHz": 9.43}}}, "ground_state": {"method": "r²SCAN+U+rVV10", "program": "dft", "energy_above_hull_meV_per_atom": 34, "magnetic_order": "antiferromagnetic"}, "notes_on_the_results": {"notes": ["By Löwdin's projections, Cl1's p orbital along the axis of Vzz holds 1.92 electrons, and the two across it 1.75 each on average; Cl2's p orbital along the axis of Vzz holds 1.90 electrons, and the two across it 1.77 each on average. These counts move charge from anions to cations, so they compare only between sites with like neighbours, and to about 0.03 electron. In our tests an imbalance of under 0.2 electron followed the gradient poorly.", "The remaining notes are on the crystal's structure and ground state.", "The crystal's relaxation began in space group P3m1 with 11 atoms in the primitive cell, and didn't keep that symmetry.", "The electrons with a U may settle in several states, and this is the lowest that a search found in this cell."]}, "run_times": {"this_property": ["r²SCAN+U+rVV10 single point with electric field gradients (22 atoms, 96 k-points, spin-polarised): 2.4 min on 16 vCPUs (Intel Xeon).", "r²SCAN+U+rVV10 single point (22 atoms, 96 k-points, spin-polarised): 2.3 min on 16 vCPUs (Intel Xeon).", "Together these used 75 vCPU-minutes."]}}